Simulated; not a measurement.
{"formula": "W3MoFe8", "space_group": "P3m1", "property": "magnetocrystalline anisotropy and orbital moments", "method": {"name": "r²SCAN with spin–orbit coupling, in the projected form, by second variation, summed by tetrahedra, without the spins' canting", "program": "dft", "known_error": "On 20 ferromagnetic metals in our tests, given their measured structures and orders, it had the measured easy direction for 16 and the anisotropy constant within a factor of two for 10, but another order can reverse its sign. r²SCAN has no unique form for spins that can tilt. On 60 random magnets with small cells, in the DFT code but with smearing, older PAW data and coarser k-meshes, the spin–orbit part in its multicollinear form, which we trust less, differed from the projected form's by a median of 21%, and had the other sign for 6."}, "notes": ["With so heavy an element, second variation can be a third off a self-consistent result.", "The anisotropy is for 0 K, and includes the dipolar energy. We haven't tested the orbital moments against measurements.", "An element's sites are numbered as they come in the structure.", "The remaining notes are on the crystal's structure and ground state.", "r²SCAN puts the magnetic metals Cr, Fe and Co too low in energy beside many of their compounds, so one that has been made can seem unstable, most of all where that element is among its competing phases.", "r²SCAN can give a metal moments that are too large, or that the real one lacks, and can choose the wrong order."], "values": {"anisotropy_constant_MJ_per_m3": -3.13, "anisotropy_energy_meV_per_magnetic_atom": -0.38, "easy_plane_at_right_angles_to": "c", "direction_is_clear_of_the_k_point_error": true, "field_that_turns_it_out_of_the_plane_T": 5.0, "spin_magnetisation_T": 1.58, "orbital_moments_μB": {"spins along c": {"W1": -0.039, "W2": -0.05, "W3": -0.049, "Mo": -0.018, "Fe1": 0.11, "Fe2": 0.081, "Fe3": 0.06, "Fe4": 0.048}, "spins along a": {"W1": -0.05, "W2": -0.061, "W3": -0.056, "Mo": -0.021, "Fe1": 0.051, "Fe2": 0.046, "Fe3": 0.073, "Fe4": 0.069}}}, "structure": {"cell": {"a": 4.789, "c": 7.811}, "sites": [["W", "1a", 0, 0, 0], ["W", "1a", 0, 0, 0.3791], ["W", "1b", "1/3", "2/3", 0.4989], ["Mo", "1b", "1/3", "2/3", 0.8789], ["Fe", "1c", "2/3", "1/3", 0.4392], ["Fe", "1c", "2/3", "1/3", 0.9392], ["Fe", "3d", 0.4969, 0.5031, 0.1894], ["Fe", "3d", 0.8365, 0.1635, 0.689]], "relaxed_in": "r²SCAN", "starting_structure": "a calculated one from the Alexandria database"}, "ground_state": {"method": "r²SCAN", "program": "dft", "energy_above_hull_meV_per_atom": 136, "magnetic_order": "ferromagnetic"}, "notes_on_the_results": {"notes": ["Spin–orbit coupling is added to the collinear state by second variation. In r²SCAN the spin moments within atomic spheres are W2 0.11, W3 0.09, Mo 0.29, Fe1 2.67, Fe2 2.70, Fe3 2.64, Fe4 2.65 μB.", "The spins lie in the plane at right angles to c. Along c they cost 0.379 meV per magnetic atom more, so K = −3.13 MJ/m³, to within about 0.17 from the k-points and how they are summed.", "In meV per magnetic atom, the energy along a less that along c is made of −0.400 from spin–orbit coupling in second variation with smearing, +0.021 from removing the smearing and −0.001 from the dipolar fields between the atoms (without a sample's shape). Half the change in each element's spin–orbit energy is W −0.346, Mo −0.038, Fe +0.033. That splits what two elements cause together equally between them, and would add up to the first part if second order were exact.", "Orbital moments are means over a site's atoms, projected on orthogonalised (Löwdin) atomic orbitals, in second variation, and positive where parallel to the atom's spin.", "As a magnet it has no easy axis, and so no magnetic hardness.", "The dipolar part is summed over the spin density of the run without spin–orbit coupling. It leaves out each atom's field on itself, taking an atom to be all the points that lie nearest to it.", "In its projected form, r²SCAN sees the spin density only along the direction that is being tested, so a tilt of the spins away from that direction has no exchange field. Symmetry lets the spins cant when they lie along some of these directions. The projected form leaves out the energy of that canting, which can exceed the whole anisotropy, and reverse its sign.", "The finest k-mesh has 2,304 points. The directions' energies are summed on it by tetrahedra, which have no smearing but converge more slowly with the k-mesh. The density, the spin and orbital moments and the elements' shares have a Gaussian smearing of 0.1 eV. The PAW data and the cutoff, of 561 eV, are the defaults of the DFT code."]}, "run_times": {"this_property": ["r²SCAN single point (12 atoms, 288 k-points, spin-polarised): 81 s on 4 vCPUs (Intel Xeon).", "NumPy and SciPy, dipolar sum over the spin density: 12 s on 4 vCPUs (Intel Xeon).", "r²SCAN single point with force-theorem magnetic anisotropy, continued from the converged state (12 atoms, 288 k-points, 2,304-point k-mesh for the non-self-consistent bands, spin-polarised): 16 min on 4 vCPUs (Intel Xeon).", "Together these used 69 vCPU-minutes."]}}